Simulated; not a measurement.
{"formula": "Ca2AlRhO5", "space_group": "Cmc2_1", "property": "dielectric response", "method": {"name": "r²SCAN perturbation theory, at 0 K", "program": "dft", "known_error": "In our tests against measurements, in r²SCAN, electronic permittivities under 5, in transition metals' compounds, were typically 10% off (4 crystals), and static ones under 20 were 4% off (85, mostly measured at room temperature)."}, "notes": ["The indices and the reflectance, at normal incidence, hold well below the gap and above the vibrations, and the polarisability is by Clausius and Mossotti's relation. A single permittivity is a mean over directions, and the single index and the reflectance follow from the mean electronic permittivity. The principal indices are listed lowest first, and the birefringence is their spread.", "Tensors have x along a and y in the plane of a and b, and a Born tensor is that of the atom at its site's listed position, with a row for each direction of the field. An element's sites are numbered in the structure's order.", "The listed frequencies are harmonic, at Γ and transverse, with each degenerate set given once. Stability away from Γ wasn't calculated.", "The static permittivity is for a cell that keeps its shape, so it leaves out any part from a piezoelectric strain.", "The remaining notes are on the crystal's structure and ground state.", "In our tests on compounds of Rh, Ir, Pd, Pt or Au with oxygen or a halogen, the gap in r²SCAN was typically 30 to 50% narrower than HSE06's, which may itself be too wide."], "caution": "Some of these results are doubtful; see the notes after them.", "structure": {"cell": {"a": 3.201, "b": 12.64, "c": 10.121}, "sites": [["Ca", "4a", 0, 0.0968, 0], ["Ca", "4a", 0, 0.1476, 0.3717], ["Al", "4a", 0, 0.47, 0.2252], ["Rh", "4a", 0, 0.2164, 0.6502], ["O", "4a", 0, 0.0559, 0.6457], ["O", "4a", 0, 0.2743, 0.0187], ["O", "4a", 0, 0.3163, 0.2735], ["O", "4a", 0, 0.3845, 0.6722], ["O", "4a", 0, 0.4938, 0.8929]], "relaxed_in": "r²SCAN", "starting_structure": "a calculated one from the Alexandria database"}, "values": {"static_permittivity": 13.0, "electronic_permittivity": 4.7, "ionic_permittivity": 8.33, "refractive_index": 2.17, "principal_refractive_indices": [2.006, 2.151, 2.337], "birefringence": 0.331, "reflectance_below_the_gap": 0.136, "electronic_polarisability_Å3_per_formula_unit": 13.5, "static_permittivity_tensor": [[13.3, 0, 0], [0, 13.4, 0], [0, 0, 12.4]], "electronic_permittivity_tensor": [[5.46, 0, 0], [0, 4.63, 0], [0, 0, 4.02]], "born_charges_e": [{"site": "Ca1", "mean": 2.57, "tensor": [[2.38, 0, 0], [0, 2.72, 0.14], [0, 0.36, 2.61]]}, {"site": "Ca2", "mean": 2.58, "tensor": [[2.42, 0, 0], [0, 2.37, -0.05], [0, 0.09, 2.94]]}, {"site": "Al", "mean": 2.91, "tensor": [[2.57, 0, 0], [0, 3.82, 0.06], [0, 0.24, 2.35]]}, {"site": "Rh", "mean": 2.17, "tensor": [[3.53, 0, 0], [0, 2.01, -0.18], [0, -0.18, 0.98]]}, {"site": "O1", "mean": -1.86, "tensor": [[-1.62, 0, 0], [0, -2.79, -0.01], [0, -0.03, -1.17]]}, {"site": "O2", "mean": -2.05, "tensor": [[-2.96, 0, 0], [0, -1.14, -0.03], [0, 0.05, -2.05]]}, {"site": "O3", "mean": -1.92, "tensor": [[-2.75, 0, 0], [0, -1.29, -0.07], [0, -0.17, -1.73]]}, {"site": "O4", "mean": -2.24, "tensor": [[-1.56, 0, 0], [0, -3.45, -0.25], [0, -0.21, -1.72]]}, {"site": "O5", "mean": -2.16, "tensor": [[-2.01, 0, 0], [0, -2.25, -0.16], [0, 0.08, -2.21]]}], "infrared_active_frequencies_cm-1": [95, 125, 138, 139, 151, 159, 180, 209, 221, 245, 254, 278, 282, 290, 293, 294, 320, 332, 350, 353, 370, 384, 393, 436, 438, 447, 453, 455, 479, 499, 501, 514, 516, 535, 548, 554, 581, 651, 651, 711, 731, 798], "permittivity_that_each_adds": [0.56, 0.0, 0.03, 0.57, 0.0, 0.27, 0.07, 1.14, 0.77, 0.0, 0.05, 0.13, 0.01, 0.04, 0.06, 0.4, 0.18, 0.0, 0.02, 0.46, 0.01, 0.0, 0.35, 1.0, 0.0, 0.37, 0.21, 1.03, 0.07, 0.0, 0.15, 0.02, 0.03, 0.0, 0.01, 0.05, 0.02, 0.0, 0.0, 0.11, 0.12, 0.01], "other_optical_frequencies_cm-1": [79, 127, 161, 272, 305, 345, 474, 489, 711], "highest_polar_longitudinal_frequency_cm-1": 803}, "ground_state": {"method": "r²SCAN", "program": "dft", "energy_above_hull_meV_per_atom": 33, "magnetic_order": "none"}, "notes_on_the_results": {"notes": ["The k-mesh may be coarse for the vibrations. It wasn't refined further, since a small error in their forces would change the static permittivity by under 4%.", "Of the 8.33 that the ions add to the mean permittivity, 1.14 comes from the vibration at 209 cm⁻¹ (kinetic energy 70% Ca and 16% Rh), 1.03 from that at 455 cm⁻¹ (79% O and 20% Rh) and 1.00 from that at 436 cm⁻¹ (75% O and 15% Ca). The lowest vibration that adds 0.1 or more is at 95 cm⁻¹ (35% Rh, 27% O, 21% Ca and 17% Al), and adds 0.56. The polar vibrations' mean frequency, weighted by what each adds and taken over inverse squares, is 216 cm⁻¹.", "The lowest optical vibration's kinetic energy is 44% Rh, 28% O and 25% Ca, and the highest one's 58% O and 41% Al."]}, "run_times": {"this_property": ["r²SCAN DFPT Γ-point phonons, permittivity and Born charges with their ground state (18 atoms, 96 k-points, further k-points of its own for the field's response): 38 s on 16 vCPUs (AMD EPYC)."]}}